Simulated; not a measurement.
{"formula": "CaGaN", "space_group": "P4/nmm", "property": "Seebeck coefficient against doping and temperature", "of": {"carriers": "holes"}, "method": {"name": "Boltzmann equation at a constant relaxation time, on HSE06's bands with spin–orbit coupling, as our own script fitted them to its levels and r²SCAN's", "program": "The DFT code and BoltzTraP2 26.3.1", "known_error": "In our tests on five undoped semimetals at 300 K, it had the wrong sign in two, and missed the measured coefficients by 8 to 79 μV/K, while it gave another, Fe₂VAl, a false gap of about 1 eV. In later tests with the DFT code on ScAs and WSi₂, whose bands overlap by over 1 eV, it had the right signs, and missed their small coefficients by up to 7 μV/K. Our only test on a doped crystal whose bands overlap by over 0.1 eV in r²SCAN was Cu₃SbSe₄, which is really a semiconductor, and there it missed measured coefficients by up to 370 μV/K."}, "notes": ["Each mass is that of one parabolic band with as many holes and the same conductivity or Seebeck coefficient. Those are of the holes alone, and count the undoped crystal's own among them. The Seebeck mass is null where no such band was found.", "The values without an axis are for grains of all orientations side by side.", "While one sign of carrier conducts, the coefficient depends on how the relaxation time changes with energy, and not on its length. The second set of values has scattering in proportion to the density of states, which in doped crystals missed measurements by more, nearly always falling short, and sometimes had the wrong sign. Among undoped semimetals it had the measured sign in CoSi, NbP, NbAs, TaAs and ScAs, but on r²SCAN's bands not in Fe₂VAl.", "Doping only moves the Fermi level in the static crystal's bands, which is crude at 10²¹ per cm³. Phonon drag and polarons are left out, and whether the crystal can be so doped or so heated isn't calculated."], "caution": "Some of these results are doubtful; see the notes after them.", "values": {"net_doping_per_cm3": [1e+18, 1e+19, 1e+20, 1e+21], "seebeck_coefficient_microvolt_per_K": {"300 K": [-3, -3, -4, -4], "600 K": [-8, -8, -8, -10], "900 K": [-12, -12, -12, -14]}, "seebeck_coefficient_with_scattering_by_density_of_states_microvolt_per_K": {"300 K": [-4, -4, -4, -5], "600 K": [-9, -9, -9, -9], "900 K": [-12, -12, -12, -11]}, "seebeck_coefficient_by_axis_microvolt_per_K": {"a": {"300 K": [-4, -4, -4, -4], "600 K": [-9, -9, -9, -11], "900 K": [-13, -13, -13, -15]}, "c": {"300 K": [3, 3, 3, 3], "600 K": [6, 6, 6, 4], "900 K": [8, 8, 8, 3]}}, "conductivity_over_relaxation_time_1e18_per_ohm_m_s": {"300 K": [410, 410, 410, 380], "600 K": [410, 410, 410, 380], "900 K": [410, 410, 410, 380]}, "conductivity_over_relaxation_time_by_axis_1e18_per_ohm_m_s": {"a": {"300 K": [590, 590, 590, 540], "600 K": [590, 590, 580, 540], "900 K": [590, 590, 580, 540]}, "c": {"300 K": [67, 67, 67, 71], "600 K": [67, 67, 67, 70], "900 K": [66, 66, 67, 69]}}, "undoped_seebeck_coefficient_microvolt_per_K": {"300 K": -3, "600 K": -8, "900 K": -12}, "undoped_seebeck_coefficient_with_scattering_by_density_of_states_microvolt_per_K": {"300 K": -4, "600 K": -9, "900 K": -12}, "undoped_seebeck_coefficient_by_axis_microvolt_per_K": {"a": {"300 K": -4, "600 K": -9, "900 K": -13}, "c": {"300 K": 3, "600 K": 6, "900 K": 8}}, "undoped_conductivity_over_relaxation_time_1e18_per_ohm_m_s": {"300 K": 410, "600 K": 410, "900 K": 410}, "undoped_conductivity_over_relaxation_time_by_axis_1e18_per_ohm_m_s": {"a": {"300 K": 590, "600 K": 590, "900 K": 590}, "c": {"300 K": 67, "600 K": 67, "900 K": 66}}, "undoped_carriers_of_each_sign_per_cm3": {"300 K": 3.2e+21, "600 K": 3.2e+21, "900 K": 3.2e+21}, "fermi_level_below_the_valence_band_top_eV": {"300 K": [2.71, 2.71, 2.72, 2.84], "600 K": [2.71, 2.71, 2.72, 2.84], "900 K": [2.71, 2.71, 2.72, 2.84]}, "conductivity_mass_in_electron_masses": {"300 K": [0.52, 0.52, 0.53, 0.56], "600 K": [0.53, 0.53, 0.53, 0.56], "900 K": [0.53, 0.53, 0.53, 0.57]}, "seebeck_mass_in_electron_masses": {"300 K": [null, null, null, null], "600 K": [null, null, null, null], "900 K": [0.12, 0.12, 0.12, 0.12]}, "overlap_of_these_bands_eV": 3.78}, "structure": {"origin_choice": 2, "cell": {"a": 3.562, "c": 7.503}, "sites": [["Ca", "2c", 0.25, 0.25, 0.1488], ["Ga", "2c", 0.25, 0.25, 0.5822], ["N", "2c", 0.25, 0.25, 0.8276]], "relaxed_in": "r²SCAN", "starting_structure": "a measured one from the Crystallography Open Database"}, "ground_state": {"method": "r²SCAN", "program": "dft", "energy_above_hull_meV_per_atom": 0, "magnetic_order": "none"}, "notes_on_the_results": {"notes": ["The bands are r²SCAN's, corrected by a fit to HSE06's own levels at 103 k-points. Near the edges the fit misses a point that is left out of it by about 28 meV, on average.", "The bands have an overlap of 3.78 eV, against an overlap of 3.33 eV in r²SCAN with spin–orbit coupling. A narrow gap or an overlap can change much with the method, and these results with it.", "Within 0.3 eV of their top, the valence bands have maxima at a point near k = (0, 0, 0.17) (2 valleys). Here k is in the reciprocal axes of the conventional cell. Valleys with a barrier of under 15 meV between them count as one.", "BoltzTraP2 interpolated the bands from 777 k-points that symmetry leaves distinct, and misses further points in and around the overlap by about 6 meV.", "If the real crystal has a gap, even HSE06 may leave it too narrow or closed, since the structure was relaxed without one, which can move the bonds that set it.", "The undoped crystal's own electrons and holes change the coefficient by 10 μV/K or more up to 10²⁰ per cm³ at 300 K, up to 10²¹ at 600 K and up to 10²¹ at 900 K, and the second set's often at heavier doping and lower temperature too. Those values, of which some even have their sign reversed, hang on the overlap, and on giving electrons and holes the same relaxation time.", "The undoped values hang on the overlap, and the coefficient above all on the assumption that electrons and holes have the same relaxation time.", "No doping that was calculated gives the coefficient the carriers' own sign, so they have no power factor."]}, "run_times": {"this_property": ["r²SCAN+SOC single point with band energies, 11 runs (6 atoms, 512 k-points): from 10 s (bands at 50 k-points) to 21 s (bands at 131 k-points) on 16 vCPUs (AMD EPYC), summing to 2.6 min.", "Gaussian-process model of a hybrid's correction to the bands, 5 runs: 1 to 2 s each on 4 vCPUs (AMD EPYC), summing to 7 s.", "HSE06+SOC single point with band energies, 4 runs (6 atoms, 64 k-points, light settings): from 3.5 min (bands at 20 k-points) to 5.4 min (bands at 28 k-points) on 16 vCPUs (AMD EPYC), summing to 16 min.", "BoltzTraP2, band interpolation and Boltzmann transport (6 atoms, 10 bands, 777 irreducible k-points): 32 s on 4 vCPUs (AMD EPYC).", "BoltzTraP2, band interpolation and search for valleys (6 atoms, 10 bands, 777 irreducible k-points): 25 s on 4 vCPUs (AMD EPYC).", "Together these used 5.0 vCPU-hours."]}}